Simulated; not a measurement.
{"series": "Loss of Cl from MCl3Br as a radical, in the gas", "what_changes": "the central atom, M", "about": "These values are gathered from the members' own records, and the series may have further members that aren't given here. A pair of members is compared in the methods that have both. The methods disagree on it if two put it in opposite orders, each by more than any stated margin, and it's otherwise too close to tell if one is within that margin. Signs are counted likewise. A percentage is null where the mean size is within the margin. Agreement between methods doesn't show that they're right.", "quantities": [{"quantity": "the reaction's enthalpy at 298 K, in kJ/mol", "methods_and_checks": [{"for": ["TiCl3Br", "ZrCl3Br", "HfCl3Br"], "about": "Single points, in Gaussian bases, on PBE0-D3(BJ) structures, with shared vibrational and spin–orbit terms. CCSD(T) is in a triple-zeta basis, with MP2's correction to quadruple zeta. A member may never have been made. The check that follows covers only the members that are marked as within it. On 30 measured transition metals' bond enthalpies (nearly all to F, Cl or methyl, and none of them to Zr or Hf), ωB97M-V is off by a mean of 18 kJ/mol (4.8%), and passes the marks that were set beforehand."}, {"for": ["SiCl3Br", "GeCl3Br", "SnCl3Br"], "about": "Single points, in Gaussian bases, on PBE0-D3(BJ) structures, with shared vibrational and spin–orbit terms. CCSD(T) is in a triple-zeta basis, with MP2's correction to quadruple zeta. A member may never have been made. The check that follows covers only the members that are marked as within it. On 36 measured main-group bond enthalpies (nearly all to H, halogens or alkyls, and none of them to Ga or In), ωB97M-V is off by a mean of 10 kJ/mol (3.1%), and passes the marks that were set beforehand."}], "members": [{"member": "TiCl3Br", "note": "It's within the check.", "ωB97M-V": 350.9, "PBE0-D3(BJ)": 368.9, "r²SCAN-D4": 404.3, "ωB97M(2)": 379.6, "CCSD(T)": 375.1}, {"member": "ZrCl3Br", "ωB97M-V": 471.9, "PBE0-D3(BJ)": 472.8, "r²SCAN-D4": 480.7, "ωB97M(2)": 472.4, "CCSD(T)": 469.1}, {"member": "HfCl3Br", "ωB97M-V": 502.7, "PBE0-D3(BJ)": 499.3, "r²SCAN-D4": 505.0, "ωB97M(2)": 502.4, "CCSD(T)": 500.9}, {"member": "SiCl3Br", "note": "It's within the check.", "ωB97M-V": 456.1, "PBE0-D3(BJ)": 437.6, "r²SCAN-D4": 435.5, "ωB97M(2)": 452.5, "CCSD(T)": 446.6}, {"member": "GeCl3Br", "note": "It's within the check.", "ωB97M-V": 362.7, "PBE0-D3(BJ)": 357.5, "r²SCAN-D4": 354.2, "ωB97M(2)": 370.2, "CCSD(T)": 366.6}, {"member": "SnCl3Br", "note": "It's within the check.", "ωB97M-V": 346.3, "PBE0-D3(BJ)": 338.2, "r²SCAN-D4": 336.7, "ωB97M(2)": 349.7, "CCSD(T)": 343.3}], "agreement": {"margin": 4.0, "all methods": {"on_each_member's_sign": {"agree": 6, "disagree": 0}, "on_each_pair's_order": {"agree": 14, "disagree": 1}}, "PBE0-D3(BJ) against ωB97M-V": {"on_each_member's_sign": {"agree": 6, "disagree": 0}, "on_each_pair's_order": {"agree": 14, "disagree": 1}, "mean_difference": -2.72, "mean_absolute_difference_as_percent_of_the_mean_size": 2.2, "mean_absolute_difference_in_changes_between_members_as_percent_of_their_mean_size": 17.1}, "r²SCAN-D4 against ωB97M-V": {"on_each_member's_sign": {"agree": 6, "disagree": 0}, "on_each_pair's_order": {"agree": 14, "disagree": 1}, "mean_difference": 4.3, "mean_absolute_difference_as_percent_of_the_mean_size": 4.1, "mean_absolute_difference_in_changes_between_members_as_percent_of_their_mean_size": 35.2}, "ωB97M(2) against ωB97M-V": {"on_each_member's_sign": {"agree": 6, "disagree": 0}, "on_each_pair's_order": {"agree": 14, "disagree": 1}, "mean_difference": 6.03, "mean_absolute_difference_as_percent_of_the_mean_size": 1.8, "mean_absolute_difference_in_changes_between_members_as_percent_of_their_mean_size": 15.2}, "CCSD(T) against ωB97M-V": {"on_each_member's_sign": {"agree": 6, "disagree": 0}, "on_each_pair's_order": {"agree": 14, "disagree": 1}, "mean_difference": 1.83, "mean_absolute_difference_as_percent_of_the_mean_size": 1.8, "mean_absolute_difference_in_changes_between_members_as_percent_of_their_mean_size": 15.4}}}, {"quantity": "the length of the bond that breaks, in Å", "methods_and_checks": ["Relaxed in PBE0-D3(BJ), in the DFT code. On 33 measured gas-phase bond lengths, PBE0-D3(BJ) is off by a mean of 0.009 Å (0.5%), and passes the marks that were set beforehand."], "members": [{"member": "TiCl3Br", "PBE0-D3(BJ)": 2.163}, {"member": "ZrCl3Br", "PBE0-D3(BJ)": 2.315}, {"member": "HfCl3Br", "PBE0-D3(BJ)": 2.301}, {"member": "SiCl3Br", "PBE0-D3(BJ)": 2.024}, {"member": "GeCl3Br", "PBE0-D3(BJ)": 2.117}, {"member": "SnCl3Br", "PBE0-D3(BJ)": 2.294}]}]}